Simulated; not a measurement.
{"fragment": "Al(Me-amd)(C2H5)", "formula": "AlC6H14N2", "abbreviations": {"Me-amd": "N,N'-dimethylacetamidinate, C4H9N2"}, "face": "NiAl(110)", "about": "Part of a network of reactions for the thermal atomic layer deposition of NiAl on itself. The slab was cut from the crystal at rev-vdW-DF2's lattice (a = 2.881 Å), and is 6.2 Å thick, with its lowest 50% of atoms held and Al and Ni outermost. In rev-vdW-DF2 it had the lowest surface energy of 8 endings of 5 low-index faces that aren't polar, each in its smallest cell, at chemical potentials midway between those of the film's equilibria with its two neighbouring solids. In rev-vdW-DF2's tests of this slab with Cl, CO and an adatom, a finer k-mesh than the energies' moved an energy of adsorption by up to 0.02 eV (1.2%), a wider cell (where the site was the same) by 0.01 eV (1.1%), and more held layers by 0.04 eV (2.9%), where the percentages are of those energies' mean size.", "method": "Plane-wave PAW DFT. rev-vdW-DF2 made the structures and vibrations, from starts that learned potentials proposed, and r²SCAN+rVV10, optB88-vdW and RPBE are single points on those structures. optB88-vdW is close kin to rev-vdW-DF2, so their agreement shows little, and RPBE has no dispersion, so it binds large fragments too weakly. A star marks what is adsorbed. Each fragment is alone in its cell on a clean face, where a film that grows is crowded and rough. Energies are electronic, with no zero-point energy unless they say so. The slab is Al32Ni32, with its lowest 32 atoms held, in a cell of 0.94 nm² by 25 Å, with a dipole correction. Its k-mesh is 2×2 shifted for structures and 3×3 for energies, which are extrapolated from a Gaussian smearing of 0.2 eV. Each energy had a search for lower electronic states. rev-vdW-DF2's also tested for a magnet, and the other methods have spin only where it found one. Free molecules and solids were relaxed in rev-vdW-DF2 too, in cells and meshes of their own, and each method has one cutoff for them and the slab. Atoms count as bonded within 1.22 times the sum of their covalent radii plus 0.1 Å, and hollows of different stacking aren't told apart. Wavenumbers are with the slab held still, so by the reduced mass the stretch of a bond to one of its atoms is too low, by up to about half where that atom is much the lighter.", "search": "The learned potential PET-MAD relaxed 112 starts, which were made by docking it at random sites. It then tried 96 changes to the lowest. Another learned potential relaxed 144 more starts. DFT relaxed 5 of the proposed structures.", "known_errors": ["Against 9 binding energies of H, O and small molecules on Ru, Rh and Ir, derived from measurements, the mean absolute error was 0.33 eV (29% of the mean size) in rev-vdW-DF2, 0.49 (43%) in r²SCAN+rVV10, 0.33 (29%) in optB88-vdW and 0.29 (25%) in RPBE. In rev-vdW-DF2, all of them were too strong. RPBE's error is mostly that of NH₃ and two alkanes, which it binds too weakly or not at all. In rev-vdW-DF2, 7 differences between them of over 0.2 eV (0.61 on average) were 25% off, and 100% had the right sign. So rev-vdW-DF2 missed our pass mark (0.2 eV and 25%, with differences under 50% off and 85% right in sign). Trends between faces are barely tested. No measured case had a halogen, a precursor or a large ligand, or was on Mo or a compound.", "In all 26 whole reactions that were checked against tabulated enthalpies (of metal halides, carbonyls and RuO₄), all four methods put the way from the gaseous precursor to the film too far uphill, by a mean 1.6 to 1.9 eV a molecule (47% to 57% of the mean size). Their spread doesn't show this error, and how it's shared among the steps is unknown.", "A random 75 early fragments were searched again, about three times as hard and from another seed. In rev-vdW-DF2 that found a state over 0.1 eV lower (3% of a mean formation energy) in 6 of them, by at most 0.8 eV. The larger ones among them had had about 50 to 65 starts on PET-MAD, where later ones have 112."], "formation_energy_eV": {"reaction": "Al(solid) + 6 CH4(g) + 2 NH3(g) → Al(Me-amd)(C2H5)* + 8 H2(g)", "rev-vdW-DF2": 3.18, "r²SCAN+rVV10": 3.75, "optB88-vdW": 2.84, "RPBE": 5.71, "range": "2.87 eV, 74% of their mean size (0.91 eV without RPBE)", "signs": "agree"}, "in_rev-vdW-DF2": {"bonded": "Al to 1 Al and 1 Ni; N to 1 Al", "bonds_to_the_slab_Å": {"Al1–Ni(s)": [2.34], "Al1–Al(s)": [2.97], "N13–Al(s)": [2.23]}, "own_bonds_Å": {"Al1–C2": 1.99, "C2–C5": 1.53, "Al1–N13": 2.03, "C9–N13": 1.47, "Al1–C14": 2.45, "N13–C14": 1.38, "C14–C15": 1.49, "Al1–N19": 2.0, "C14–N19": 1.31, "N19–C20": 1.45}, "bader_charge_e": 0.43, "bader_charges_e": {"Al1": 2.13, "C2": -0.63, "C5": 0.02, "C9": 0.31, "N13": -1.43, "C14": 0.96, "C15": 0.01, "N19": -1.35, "C20": 0.33}, "work_function_eV": {"clean": 4.89, "with_it": 3.5}, "d_band_centre_of_the_bonded_atoms_when_clean_eV": -1.53, "largest_move_of_a_slab_atom_Å": 0.21, "wavenumbers_cm-1": "38 52 54 64 66 92 95 102 127 147 157 177 205 228 236 246 281 289 309 314 409 537 556 577 591 607 788 897 924 935 990 1000 1033 1084 1100 1119 1139 1161 1178 1212 1312 1348 1358 1389 1392 1398 1408 1419 1434 1435 1438 1443 1448 1452 1551 2886 2896 2901 2904 2928 2933 2945 2961 2963 2963 2984 2999 3016 3037", "poses_and_their_eV_above_it_on_the_structures_mesh": [["Al to 1 Al and 1 Ni; N to 1 Al", 0.0], ["Al to 2 Al and 1 Ni; N to 1 Al", 0.03], ["Al to 2 Al and 1 Ni; N to 1 Al (×2); C to 1 Ni", 0.14]], "structure_Å": "Al1 0.00 0.00 2.15; C2 1.11 -0.62 3.67; H3 0.93 -1.70 3.81; H4 0.68 -0.13 4.57; C5 2.62 -0.36 3.60; H6 2.85 0.71 3.45; H7 3.09 -0.90 2.76; H8 3.15 -0.67 4.52; C9 0.03 3.07 3.07; H10 -0.53 4.01 2.90; H11 0.15 2.91 4.16; H12 1.04 3.20 2.64; N13 -0.60 1.92 2.43; C14 -1.78 1.46 2.98; C15 -2.80 2.35 3.59; H16 -2.81 3.33 3.08; H17 -3.80 1.91 3.53; H18 -2.57 2.53 4.66; N19 -1.86 0.15 2.88; C20 -3.00 -0.62 3.33; H21 -3.14 -0.53 4.42; H22 -3.94 -0.31 2.83; H23 -2.83 -1.68 3.08; Al(s) -0.68 2.15 0.21; Ni(s) 0.19 -0.23 -0.17"}, "run_times": ["a search for a fragment's poses with the learned potential PET-MAD (87 atoms): 644 s on 16 vCPUs (AMD EPYC).", "relaxations with a learned potential, and not DFT (87 atoms): 30 s on one shared H100.", "rev-vdW-DF2 relaxation of a slab, 6 runs (64 to 87 atoms): 23 to 383 s each on 16 vCPUs (AMD EPYC, Intel Xeon).", "rev-vdW-DF2 single point on a slab, with a search for lower electronic states, 3 runs (64 to 87 atoms): 12 to 166 s each on 16 vCPUs (AMD EPYC).", "r²SCAN+rVV10 single point on a slab, with a search for lower electronic states, 2 runs (64 to 87 atoms): 68 to 94 s each on 16 vCPUs (AMD EPYC).", "optB88-vdW single point on a slab, with a search for lower electronic states, 2 runs (64 to 87 atoms): 25 to 125 s each on 16 vCPUs (AMD EPYC, Intel Xeon).", "RPBE single point on a slab, with a search for lower electronic states, 2 runs (64 to 87 atoms): 17 to 88 s each on 16 vCPUs (AMD EPYC, Intel Xeon).", "rev-vdW-DF2 force constants of an adsorbate by finite differences in the DFT code, 4 runs (87 atoms): 321 to 819 s each on 16 vCPUs (AMD EPYC, Intel Xeon)."]}